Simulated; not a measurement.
{"formula": "MnCr2IrO8", "space_group": "Cmmm", "property": "plasma frequency and Fermi velocity", "method": {"name": "r²SCAN+U (U = 1.7 eV on Mn and 1 eV on Cr)", "program": "The DFT code and BoltzTraP2 26.3.1", "known_error": "In our tests on 28 metals, its plasma frequencies missed the measured ones by 13% in the median and were mostly too high, most of all in the magnets Fe and FeSn, at 1.7 and 2.6 times the measured."}, "notes": ["BoltzTraP2 interpolated the bands from 737 irreducible k-points. The sums over the Fermi surface are at 300 K, without spin–orbit coupling. The plasma frequency is Drude's, unscreened. All electrons are taken to have one mean free path λ, which isn't calculated. Correlations that make electrons heavier are left out.", "These figures depend on the U, and this method can leave a real Mott insulator metallic.", "These are the figures of the magnetic order that is given, and can change much with that order.", "The remaining notes are on the crystal's structure and ground state.", "The magnetic orders were compared without spin–orbit coupling, which is strong on Ir, and can change which is lowest.", "r²SCAN+U can choose the wrong magnetic order, or give one to a crystal that really has none."], "caution": "The crystal's structure or ground state is in some doubt; see the notes after the results.", "structure": {"cell": {"a": 6.286, "b": 6.317, "c": 5.942}, "sites": [["Mn", "2a", 0, 0, 0], ["Cr", "4l", 0, 0.5, 0.2454], ["Ir", "2d", 0, 0, 0.5], ["O", "4g", 0.3035, 0, 0], ["O", "4h", 0.3072, 0, 0.5], ["O", "8n", 0, 0.1948, 0.2434]], "relaxed_in": "r²SCAN+U (U = 1.7 eV on Mn and 1 eV on Cr)", "starting_structure": "a calculated one from the Alexandria database"}, "values": {"plasma_frequency_eV": 1.48, "rms_fermi_velocity_1e5_m_per_s": 1.82, "resistivity_times_mean_free_path_1e-16_ohm_m2": 44.4, "lowest_plasma_frequency_eV": 0.93, "highest_plasma_frequency_eV": 1.79, "resistivity_times_mean_free_path_along_best_axis_1e-16_ohm_m2": 32.6, "resistivity_times_mean_free_path_along_worst_axis_1e-16_ohm_m2": 95.6, "spin_polarisation_of_current_percent": 96}, "ground_state": {"method": "r²SCAN+U", "program": "dft", "energy_above_hull_meV_per_atom": 5, "magnetic_order": "ferrimagnetic", "kind_of_order_is_decided_in_this_method": false}, "notes_on_the_results": {"notes": ["The plasma frequency is 1.79 eV along c, 1.57 along b and 0.93 along a, with a root mean square of 1.48.", "The resistivity times λ is 32.6 × 10⁻¹⁶ Ω m² along c, 37.7 along b and 95.6 along a, with a harmonic mean of 44.4.", "The mean plasma frequency is 1.46 eV for the majority spin and 0.20 eV for the minority spin, which add in squares. In these sums the two spins have 0.23 and 0.01 states per eV and atom, with root-mean-square velocities of 1.86 and 1.08 × 10⁵ m/s. With one relaxation time, the current's spin polarisation is 96%, in favour of the majority spin.", "The remaining notes are on the crystal's structure and ground state.", "The magnetic order is undecided, since the lowest states are too close to rank with confidence.", "The crystal comes out as a metal with its U, which suits insulators: a U favours moments, and an order of charges or orbitals that would open a gap can be missed."]}, "run_times": {"this_property": ["r²SCAN+U single point with band energies, 6 runs (12 atoms, 720 k-points, spin-polarised): from 16 s (bands at 123 k-points) to 29 s (bands at 320 k-points) on 16 vCPUs (AMD EPYC), summing to 2.2 min.", "BoltzTraP2, band interpolation and Boltzmann transport, 3 runs (12 atoms, 7 bands): from 3 s (123 irreducible k-points) to 5 s (737 irreducible k-points) on 4 vCPUs (Intel Xeon), summing to 12 s.", "Together these used 35 vCPU-minutes."]}}